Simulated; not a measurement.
{"material": "amorphous Si₀.₈Hf₀.₂O₁.₇₁N₀.₁₉ on 3C-SiC", "family": "amorphous insulators on silicon, germanium and other cubic channels", "design": {"channel": "3C-SiC", "host": "Si", "guest": "Hf", "share": 0.2, "nitrogen": 0.1}, "what": "band alignment of amorphous Si₀.₈Hf₀.₂O₁.₇₁N₀.₁₉ and 3C-SiC(001), as the mean of 10 stacks", "method": "A stack is periodic, with two abrupt interfaces on 3C-SiC(001), and has no native oxide, interlayer, hydrogen or fixed charge. Both of the channel's faces end in Si. The insulator has just enough extra anions to take the electrons of the faces' cut bonds. The insulator was melted and quenched between the faces by the learned potential PET-MAD, with every mass set to 25 u, under restraints that keep the channel whole, its back bonds free of anions, the anions apart and the film unpolarised. Then r²SCAN relaxed it for up to about eight steps at one k-point, with the channel's inner planes held, and lined up the two sides by the potentials at their atoms. The insulator's edges are medians over 6 cells of the glass alone, which PET-MAD quenched and r²SCAN relaxed. They are from PBE0 with 1/ε∞ of exact exchange, in one snapshot of PET-MAD's zero-point and 300 K vibrations. The channel's edges are HSE06's at r²SCAN's lattice, with the valence edge raised as spin–orbit coupling raises r²SCAN's. The code is our DFT code, but for the channel's lattice and spin–orbit shift and the glass's ε∞, which are VASP's. The optical permittivity is from r²SCAN in VASP.", "check_against_measurements": {"summary": "This method failed its check, against internal photoemission from one group on 12 channels and photoemission from seven groups on silicon. Between channels, a change in the insulator's conduction edge over the channel's valence edge was 0.68 eV off (root mean square), where 0.5 was allowed and predicting no change gives 0.70. A change of insulator was 0.69 eV off for electrons, against 0.64, and 0.87 for holes, against 0.92. Without silica, both were about twice as far off as predicting no change. Against internal photoemission, the conduction edges of insulators other than silica lay 0.5 eV too low on silicon, on average, and 0.5 eV too high on germanium. Barriers for holes were 0.7 eV too high on average, and Al₂O₃'s and HfO₂'s on silicon 0.9 to 2.3 eV too high. Nine of the alloy channels weren't compared, SiGe among them. The channel's gap, which the barrier for electrons subtracts, is unchecked, as are the density, the permittivity and the bonds.", "properties": {}}, "caveats": ["The potential feels no long-range field, and it sets where the ions near the interface end up, and so the interface's dipole. Melting eight pairs again in r²SCAN moved their mean barriers by up to 0.7 eV, and the standard errors leave that out.", "A stack has a gap if r²SCAN gives it over 0.3 eV at its one k-point. The others are averaged in, and the mean is unsound if they are the majority.", "By our own rule, a cell is partly crystallised if its cations' strongest Bragg peak is over half a perfect crystal's. Glassy ones have 0.15 to 0.4 of it, and some lie between.", "The hybrid's gaps of these glasses can miss those of real films by about 2 eV either way. Silica's is 9.9 eV against a measured 8.9 (Afanas'ev and Stesmans, 2000)."], "against_photoemission": "This very pair wasn't compared. In the check's SiO₂ on 3C-SiC, the insulator's conduction edge over the channel's valence edge is within 0.1 eV of one group's measured value, and the barrier for holes is 1.09 eV above what follows from that group's gap of the insulator. Nitrogen moves the valence edge, and this design may miss by another amount.", "percent_of_stacks_with_a_gap": 80.0, "channel_gap_ev": 2.221, "values": {"electron_barrier_ev": 3.14, "hole_barrier_ev": 2.196, "insulator_gap_ev": 7.557, "density_g_cm3": 3.435, "optical_permittivity": 2.557}, "standard_errors_of_sampling": {"electron_barrier_ev": 0.266, "hole_barrier_ev": 0.255, "insulator_gap_ev": 0.377, "density_g_cm3": 0.084, "optical_permittivity": 0.044}, "standard_deviation_between_stacks_ev": 0.475, "with_the_glass_edges_from": {"r2scan": {"electron_barrier_ev": 2.181, "hole_barrier_ev": 0.482}, "hse06": {"electron_barrier_ev": 2.608, "hole_barrier_ev": 1.196}, "dielectric_dependent_pbe0_at_rest": {"electron_barrier_ev": 3.375, "hole_barrier_ev": 2.448}}, "partly_crystallised_but_counted_with_the_rest": {"stacks": "0 of 10", "cells_of_the_glass": "0 of 6"}, "definitions": "The barrier for holes is the channel's valence edge less the insulator's, and that for electrons is the insulator's conduction edge less the channel's. By our own rule, the glass's valence edge passes over one filled level for every 20 anions, which in oxides usually puts it 0.2 to 0.7 eV under the highest, and with nitrogen can put it further. Its conduction edge passes over up to as many empty levels that are spread over fewer than ten atoms.", "run_times": ["r²SCAN and HSE06 on the channel's crystal in our DFT code (8 atoms): 9 s on 16 vCPUs (AMD EPYC).", "melt, quench and vibrations of the glass with PET-MAD, 6 runs (116 atoms): 3,209 to 3,481 s each on 4 vCPUs (AMD EPYC).", "r²SCAN relaxation of the glass in our DFT code, 6 runs (116 atoms): 228 to 942 s each on 16 vCPUs (AMD EPYC, Intel Xeon).", "levels of the glass in our DFT code, once with HSE06 and twice with dielectric-dependent PBE0, 6 runs (116 atoms): 462 to 1,252 s each on 16 vCPUs (AMD EPYC, Intel Xeon).", "melt and quench of the insulator on the channel with PET-MAD, 10 runs (236 atoms): 994 to 2,784 s each on 16 vCPUs (AMD EPYC).", "r²SCAN relaxation of the stack in our DFT code, 10 runs (236 atoms): 103 to 239 s each on 16 vCPUs (AMD EPYC, Intel Xeon)."]}